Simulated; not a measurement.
{"formula": "Na2Pb(OH)6", "space_group": "R-3", "property": "electric field gradients and quadrupole couplings", "method": {"name": "r²SCAN+rVV10", "program": "dft", "known_error": "In our tests on 74 crystals, 83 quadrupole couplings of various elements lay typically 10% from the measured ones, and within 25% four times in five, though small ones can be far off."}, "notes": ["The gradients are for atoms at rest. Vzz is the tensor's principal value of largest size. A coupling is the size of eQVzz/h, for the isotope's tabulated quadrupole moment Q (Stone, IAEA, INDC(NDS)-0833, 2021).", "Spin–orbit coupling is left out, which can move the gradients at and beside Pb. In our tests it moved some heavy elements' by next to nothing, and Bi's in Bi₂Se₃ by over half.", "We haven't compared a gradient at Pb with measurement, so the known error doesn't cover it.", "Our tests had no ²H. Where water or a CH₃, NH₃ or NH₄ group turns, a measured coupling is an average, and can be far smaller.", "The remaining notes are on the crystal's structure and ground state.", "The gap in r²SCAN+rVV10 is typically 20 to 30% too narrow, by our tests."], "caution": "Some of these results are doubtful; see the notes after them.", "structure": {"cell": {"a": 5.957, "c": 14.011}, "sites": [["Na", "6c", 0, 0, 0.3324], ["Pb", "3a", 0, 0, 0], ["O", "18f", 0.002, 0.3101, 0.0836], ["H", "18f", 0.0419, 0.2874, 0.1486]], "relaxed_in": "r²SCAN+rVV10", "starting_structure": "a calculated one, made by putting other elements into a structure from the Materials Project or the Crystallography Open Database and relaxing it with the learned potential PET-OMat"}, "values": {"sites": {"Na": {"Vzz_1e21_V_per_m2": 0.3, "asymmetry": 0.0, "Vzz_axis": "along c", "isotope": "23Na", "quadrupole_coupling_size_MHz": 0.763, "highest_NQR_line_MHz": 0.382}, "Pb": {"Vzz_1e21_V_per_m2": 2.26, "asymmetry": 0.0}, "O": {"Vzz_1e21_V_per_m2": -11.6, "asymmetry": 0.89, "isotope": "17O", "quadrupole_coupling_size_MHz": 7.2, "highest_NQR_line_MHz": 1.94}, "H": {"Vzz_1e21_V_per_m2": 4.17, "asymmetry": 0.08, "isotope": "2H", "quadrupole_coupling_size_MHz": 0.288, "highest_NQR_line_MHz": 0.222}}}, "ground_state": {"method": "r²SCAN+rVV10", "program": "dft", "energy_above_hull_meV_per_atom": 0, "magnetic_order": "none"}, "notes_on_the_results": {"notes": ["Where the asymmetry is near 1, Vzz's sign and axis say little."]}, "run_times": {"this_property": ["r²SCAN+rVV10 single point with electric field gradients (15 atoms, 7×7×7 k-mesh): 3 s on 16 vCPUs (AMD EPYC)."]}}